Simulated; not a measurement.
{"formula": "ZrO2", "space_group": "C2/m", "property": "effective masses", "method": {"name": "r²SCAN without spin–orbit coupling or phonons, as the bare bands' conductivity masses, averaged over each edge's carriers at 300 K", "program": "The DFT code and BoltzTraP2 26.3.1", "known_error": "We have no test on bands as narrow as its holes', whose masses depend strongly on the functional, and whose real carriers often hop as small polarons, while in our tests the electrons' masses of 12 semiconductors were 8% off HSE06's."}, "notes": ["A carrier's mass is the harmonic mean over directions.", "The distance to the next band is the least at one k-point, among the states within 0.1 eV of the edge.", "Coordinates of k are in the reciprocal axes of the conventional cell.", "The remaining notes are on the crystal's structure and ground state.", "The gap in r²SCAN is typically 20 to 30% too narrow, by our tests."], "structure": {"cell": {"a": 13.262, "b": 3.986, "c": 7.058, "beta": 107.15}, "sites": [["Zr", "4i", 0.101, 0, 0.2117], ["Zr", "4i", 0.1925, 0, 0.7875], ["O", "4i", 0.0589, 0, 0.8781], ["O", "4i", 0.1295, 0, 0.5044], ["O", "4i", 0.2604, 0, 0.146], ["O", "4i", 0.3559, 0, 0.7902]], "relaxed_in": "r²SCAN", "starting_structure": "a calculated one from the Alexandria database"}, "values": {"electron_mass_mₑ": 2.6, "electron_masses_by_direction_mₑ": {"along b": 1.4, "at 3° from the normal to the bc plane": 3.1, "at 3° from c": 7.7}, "electron_density_of_states_mass_mₑ": 4.0, "effective_density_of_conduction_states_at_300_K_per_cm3": 2e+20, "conduction_bottom_at": "near k = (0.16, 0, 0.26)", "distance_to_the_next_conduction_band_eV": 0.24, "hole_mass_mₑ": 6.2, "hole_masses_by_direction_mₑ": {"at 16° from [101]": 3.8, "along b": 6.7, "at 19° from [10−1]": 14}, "hole_density_of_states_mass_mₑ": 10, "effective_density_of_valence_states_at_300_K_per_cm3": 8.1e+20, "valence_top_at": "near k = (0.99, 0.25, −0.45)", "distance_to_the_next_valence_band_eV": 0.01}, "ground_state": {"method": "r²SCAN", "program": "dft", "energy_above_hull_meV_per_atom": 91, "magnetic_order": "none"}, "notes_on_the_results": {"notes": ["The remaining notes are on the crystal's structure and ground state.", "The crystal lies 91 meV per atom above another structure of this formula, a measured one (COD 2300296) in space group P2_1/c."]}, "run_times": {"this_property": ["r²SCAN single point with band energies, 3 runs (12 atoms, 60 k-points): from 11 s (bands at 2 k-points) to 25 s (bands at 86 k-points) on 4 vCPUs (Intel Xeon), summing to 58 s.", "r²SCAN single point with band energies, 3 runs (12 atoms, 60 k-points): from 8 s (bands at 277 k-points) to 14 s (bands at 320 k-points) on 16 vCPUs, summing to 32 s.", "BoltzTraP2, band interpolation and Boltzmann transport (12 atoms, 7 bands, 403 irreducible k-points): 7 s on 4 vCPUs (AMD EPYC).", "Together these used 13 vCPU-minutes."]}}